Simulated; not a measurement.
{"formula": "LiRuF4", "space_group": "P2_1/c", "property": "Bader charges", "method": {"name": "r²SCAN, with Bader's analysis of the density", "program": "our DFT code", "known_error": "In our tests on over 100 crystals, our DFT code's and VASP's mean charges of an element differed by 0.01 e in the median, and by about 0.3 e at most, in perchlorates, where our DFT code's match a calculation with all the electrons."}, "notes": ["A Bader charge is not an oxidation state: in a salt it's usually smaller, and in an alloy it also counts how the atoms share the space.", "Our own script averages the atoms' charges, and gives any maximum of the density on a bond between two like atoms of a non-metal or metalloid to those atoms.", "The remaining notes are on the crystal's structure and ground state.", "r²SCAN can choose the wrong magnetic order, or give one to a crystal that really has none."], "caution": "The crystal's structure or ground state is in some doubt; see the notes after the results.", "structure": {"cell": {"a": 5.51, "b": 4.726, "c": 5.549, "beta": 112.4}, "sites": [["Li", "2a", 0, 0, 0], ["Ru", "2d", 0.5, 0, 0.5], ["F", "4e", 0.1521, 0.1788, 0.3573], ["F", "4e", 0.3592, 0.6784, 0.6365]], "relaxed_in": "r²SCAN", "starting_structure": "a calculated one from the Alexandria database"}, "values": {"mean_charges_e": {"Li": 0.92, "Ru": 1.82, "F": -0.69}, "mean_basin_volumes_Å3": {"Li": 3.0, "Ru": 12.2, "F": 12.9}}, "ground_state": {"method": "r²SCAN", "program": "our DFT code", "energy_above_hull_meV_per_atom": 34, "magnetic_order": "ferromagnetic", "kind_of_order_is_decided_in_this_method": false}, "notes_on_the_results": {"notes": ["The remaining notes are on the crystal's structure and ground state.", "The magnetic order is undecided, since the lowest states are too close to rank with confidence.", "Without a U, the gap in r²SCAN of a compound with moments on an open d shell can be several times too narrow.", "The ground state leaves out spin–orbit coupling, which is strong on Ru, and can change or remove the moments, and with them the order and any gap."]}, "run_times": {"this_property": ["Our DFT code, r²SCAN single point with Bader charges (12 atoms, 288 k-points, spin-polarised): 13 s on 16 vCPUs (Intel Xeon)."]}}